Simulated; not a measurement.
{"formula": "Li3Ag(NO3)4", "space_group": "R32", "property": "orbital make-up of the electronic states", "method": {"name": "r²SCAN, with Löwdin's projections of the states", "program": "our DFT code", "known_error": "In our tests on 61 crystals, our DFT code and VASP agreed within 0.05 eV on a centre and 1 point on a share nine times in ten, but another choice of orbitals often changes a share by 10 to 60% of itself, and typically moves a centre by 0.1 eV, or by 0.3 for an early metal's d and 0.7 for a metal's p."}, "notes": ["Our DFT code projects the states on free atoms' orbitals, made orthogonal by Löwdin's method, and our own script averages over energy, so counts and shares are approximate.", "A shell's centre is the mean energy of the middle 80% of its filled states, over all its element's atoms, and its marks are the means around their 10% and 90% points. Its count includes its share of the bonds, so a formally empty shell has one too.", "What a shell has below the lowest energy that is counted, as in the 2s bands of N, O and F, is left out, so its count can be short.", "Energies are from the valence-band top, and states are counted down to −12 eV. A shell may have gaps between its marks, so its centre is a mean and needn't be a level. Weight in a distant band can pull a mark far out, and the centre too.", "The shares of the highest filled and the lowest empty state are means over any states that are degenerate with them. Those within 0.3 eV can differ, since a flatter band nearby can outweigh that state.", "The rest of the states lies in shells that aren't named, such as most elements' outer s, or in no orbital, as between the atoms. Most metals' empty p shells aren't projected on, so their neighbours' counts and shares take in part of that weight.", "The remaining notes are on the crystal's structure and ground state.", "r²SCAN puts Cu's and Ag's filled d levels too high, so such a compound's gap is typically 0.8 to 1.5 eV too narrow, and can close."], "values": {"filled_shells": {"Ag 4d": {"electrons_per_atom": 9.9, "centre_eV": -1.0, "lower_mark_eV": -3.0, "upper_mark_eV": -0.2}, "N 2p": {"electrons_per_atom": 1.8, "centre_eV": -8.44, "lower_mark_eV": -9.0, "upper_mark_eV": -7.9}, "O 2p": {"electrons_per_atom": 4.5, "centre_eV": -3.87, "lower_mark_eV": -9.0, "upper_mark_eV": -1.0}}, "shares_within_0.3_eV_of_the_valence_band_top_percent": {"Ag 4d": 58, "O 2p": 40, "N 2p": 1, "the rest": 1}, "shares_within_0.3_eV_of_the_conduction_band_bottom_percent": {"O 2p": 48, "N 2p": 38, "Ag 4d": 1, "the rest": 14}, "shares_of_the_highest_filled_state_percent": {"O 2p": 50, "Ag 4d": 49, "N 2p": 1, "the rest": 1}, "shares_of_the_lowest_empty_state_percent": {"O 2p": 47, "N 2p": 39, "Ag 4d": 1, "the rest": 14}}, "structure": {"cell": {"a": 9.645, "c": 7.784}, "sites": [["Li", "9d", 0.5349, 0, 0], ["Ag", "3a", 0, 0, 0], ["N", "3b", 0, 0, 0.5], ["N", "9e", 0.4622, 0, 0.5], ["O", "9e", 0.5917, 0, 0.5], ["O", "9e", 0.8703, 0, 0.5], ["O", "18f", -0.0003, 0.2046, 0.8146]], "relaxed_in": "r²SCAN", "starting_structure": "a calculated one from the Alexandria database"}, "ground_state": {"method": "r²SCAN", "program": "our DFT code", "energy_above_hull_meV_per_atom": 10, "magnetic_order": "none"}, "run_times": {"this_property": ["Our DFT code, r²SCAN single point with density of states (20 atoms, 5×5×5 k-mesh, 10×10×10 k-mesh for the density of states): 52 s on 16 vCPUs (Intel Xeon)."]}}